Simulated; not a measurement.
{"formula": "Fe3NiAs8", "space_group": "P2/m", "property": "magnetocrystalline anisotropy and orbital moments", "method": {"name": "r²SCAN with spin–orbit coupling, in the projected form, by second variation, summed by tetrahedra, without the spins' canting", "program": "dft", "known_error": "On 20 ferromagnetic metals in our tests, given their measured structures and orders, it had the measured easy direction for 16 and the anisotropy constant within a factor of two for 10, but another order can reverse its sign. r²SCAN has no unique form for spins that can tilt. On 60 random magnets with small cells, in the DFT code but with smearing, older PAW data and coarser k-meshes, the spin–orbit part in its multicollinear form, which we trust less, differed from the projected form's by a median of 21%, and had the other sign for 6."}, "notes": ["In the calculated order, spins are parallel out to 3.02 Å, and opposed in all of the Fe1–Fe2 pairs at 4.25 Å and in none of the Fe1–Fe1 pairs at 5.19 Å. An element's sites are numbered as they come in the structure. The real crystal's pattern can be another.", "The anisotropy is for 0 K, and includes the dipolar energy. We haven't tested the orbital moments against measurements.", "The remaining notes are on the crystal's structure and ground state.", "r²SCAN puts the magnetic metals Cr, Fe and Co too low in energy beside many of their compounds, so one that has been made can seem unstable, most of all where that element is among its competing phases.", "r²SCAN can give a metal moments that are too large, or that the real one lacks, and can choose the wrong order."], "caution": "The crystal's structure or ground state is in some doubt; see the notes after the results.", "structure": {"cell": {"a": 5.187, "b": 3.019, "c": 11.913, "beta": 90.11}, "sites": [["Fe", "1a", 0, 0, 0], ["Fe", "2n", 0.4986, 0.5, 0.7479], ["Ni", "1c", 0, 0, 0.5], ["As", "2m", 0.1835, 0, 0.3148], ["As", "2m", 0.1866, 0, 0.8168], ["As", "2n", 0.3198, 0.5, 0.0691], ["As", "2n", 0.3214, 0.5, 0.5691]], "relaxed_in": "r²SCAN", "starting_structure": "a calculated one from the Materials Project"}, "values": {"anisotropy_constant_MJ_per_m3": 0.073, "anisotropy_energy_meV_per_magnetic_atom": 0.028, "easy_axis": "[−0.30 0 1]", "hard_axis": "[1 0 0.06]", "direction_is_clear_of_the_k_point_error": true, "orbital_moments_μB": {"spins along [−0.30 0 1]": {"Fe1": 0.049, "Fe2": 0.018, "Ni": 0.002}, "spins along b": {"Fe1": 0.038, "Fe2": 0.016, "Ni": 0.005}}}, "ground_state": {"method": "r²SCAN", "program": "dft", "energy_above_hull_meV_per_atom": 3, "magnetic_order": "ferrimagnetic", "kind_of_order_is_decided_in_this_method": false}, "notes_on_the_results": {"notes": ["Spin–orbit coupling is added to the collinear state by second variation. In r²SCAN the spin moments within atomic spheres are Fe1 1.60, Fe2 −0.90, Ni 0.06 μB.", "The easiest direction is [−0.30 0 1]. Spins along b cost 0.0282 meV per magnetic atom more, and along [1 0 0.06], the hardest, 0.1413. The barrier between the first two is K = 0.073 MJ/m³, to within about 0.015 from the k-points and how they are summed.", "In meV per magnetic atom, the energy along b less that along [−0.30 0 1] is made of +0.040 from spin–orbit coupling in second variation with smearing, −0.002 from removing the smearing and −0.010 from the dipolar fields between the atoms (without a sample's shape). Half the change in each element's spin–orbit energy is Fe +0.045, Ni +0.002, As −0.006. That splits what two elements cause together equally between them, and would add up to the first part if second order were exact.", "Orbital moments are means over a site's atoms, projected on orthogonalised (Löwdin) atomic orbitals, in second variation, and positive where parallel to the atom's spin.", "The dipolar part is summed over the spin density of the run without spin–orbit coupling. It leaves out each atom's field on itself, taking an atom to be all the points that lie nearest to it. With touching spheres as the atoms, it would be −0.0108 meV per magnetic atom, in place of −0.0105.", "In its projected form, r²SCAN sees the spin density only along the direction that is being tested, so a tilt of the spins away from that direction has no exchange field. Symmetry lets the spins cant when they lie along some of these directions. The projected form leaves out the energy of that canting, which can exceed the whole anisotropy, and reverse its sign.", "The finest k-mesh has 1,536 points. The directions' energies are summed on it by tetrahedra, which have no smearing but converge more slowly with the k-mesh. The density, the spin and orbital moments and the elements' shares have a Gaussian smearing of 0.1 eV. The PAW data and the cutoff, of 561 eV, are the defaults of the DFT code.", "The remaining notes are on the crystal's structure and ground state.", "The magnetic order is undecided, since the lowest states are too close to rank with confidence."]}, "run_times": {"this_property": ["r²SCAN single point (12 atoms, 192 k-points, spin-polarised): 46 s on 8 vCPUs (Intel Xeon).", "NumPy and SciPy, dipolar sum over the spin density: 6 s on 8 vCPUs (Intel Xeon).", "r²SCAN single point with force-theorem magnetic anisotropy, continued from the converged state (12 atoms, 192 k-points, 1,536-point k-mesh for the non-self-consistent bands, spin-polarised): 4.6 min on 8 vCPUs (Intel Xeon).", "Together these used 43 vCPU-minutes."]}}